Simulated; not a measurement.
{"formula": "Ra2Mg(BO3)2", "space_group": "R-3m", "property": "refractive index and optical absorption", "method": {"name": "r²SCAN by independent particles, moved to HSE06's gap, without excitons, local fields, phonons or spin–orbit coupling", "program": "dft", "known_error": "In our tests on 54 crystals with direct gaps over 1.2 eV, it missed the refractive index measured below the gap by 3% on average, while Abbe numbers were about a quarter too high, and absorption near the edge was often only half the measured."}, "notes": ["The onsets share the error of HSE06's gap. In our tests on 19 crystals other than halides to which it gave over 6 eV, HSE06 missed the measured gap, mostly an edge of absorption, by 0.65 eV on average, and was usually too narrow.", "The remaining notes are on the crystal's structure and ground state.", "Nearly all the compounds of Ra from which the hull is built are copies of like elements' compounds, so a missing competing phase is likelier than usual.", "The gap in r²SCAN is typically 20 to 30% too narrow, by our tests."], "structure": {"cell": {"a": 5.435, "c": 17.055}, "sites": [["Ra", "6c", 0, 0, 0.2244], ["Mg", "3a", 0, 0, 0], ["B", "6c", 0, 0, 0.4071], ["O", "18h", 0.1476, 0.8524, 0.5937]], "relaxed_in": "r²SCAN", "starting_structure": "a calculated one, made by putting other elements into a structure from the Materials Project or the Crystallography Open Database, with its cell estimated from like compounds, by learned potentials and a fit to DFT's volumes"}, "values": {"refractive_index_at_long_wavelengths": 1.8, "electronic_permittivity": 3.23, "refractive_index_at_589_nm": 1.82, "refractive_index_at_589_nm_by_polarisation": {"across c": 1.84, "along c": 1.77}, "birefringence_at_long_wavelengths": 0.067, "birefringence_at_589_nm": 0.07, "abbe_number": 62, "onset_of_direct_absorption_at_1_per_μm_eV": 6.53, "onset_above_band_gap_eV": 0.46, "onset_of_direct_absorption_at_10_per_μm_eV": 7.64, "direct_absorption_at_589_nm_per_μm": 0, "efficiency_of_an_ideal_solar_cell_0.5_μm_thick_by_direct_absorption_percent": 0.0}, "ground_state": {"method": "r²SCAN", "program": "dft", "energy_above_hull_meV_per_atom": 0, "magnetic_order": "none"}, "notes_on_the_results": {"notes": ["Every transition is moved up by 0.95 eV, which makes the least direct gap 6.07 eV, as in HSE06. That is also its band gap.", "The transition across r²SCAN's least direct gap, at Γ, is forbidden or nearly so: its Kane energy 2|p|²/m is under 0.01 eV. The first transition at that point whose mean Kane energy is 1 eV or more lies 0.42 eV higher.", "Direct absorption that is under 1 per μm, but can still matter in a thick piece, begins at the least direct gap of 6.07 eV.", "Some polarisation reaches 1 per μm at 6.51 eV, and at 7.45 eV all of them do, a spread of 0.94 eV. By axis, it is first reached at 6.51 eV across c and 7.45 eV along c.", "Up to 13 eV, the mean ε₂, smoothed by 0.1 eV, has peaks of 4.6 at 9.4 eV and 3.9 at 10.8 eV."]}, "run_times": {"this_property": ["HSE06 single point with band energies (11 atoms, 50 k-points, bands at 2 k-points): 17 s on 16 vCPUs (Intel Xeon).", "r²SCAN single point with independent-particle optics, 2 runs (11 atoms, 100 k-points): 14 s (1 k-point for the optics, 31 empty bands) and 8.3 min (43 empty bands, k·p interpolation between the k-points) on 4 vCPUs (Intel Xeon).", "Together these used 39 vCPU-minutes."]}}